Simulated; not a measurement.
{"formula": "BaPd2PtAs2", "space_group": "I4/mmm", "property": "optical response and colour of a metal", "method": {"name": "r²SCAN", "program": "dft", "known_error": "In our tests on 21 metals, its reflectance near 633 nm missed the measured one by 4 percentage points in the median, but by 19 to 28 in copper, TiN and AuAl₂, and in an earlier test by 38 in VN."}, "notes": ["The spectrum is that of independent particles, without local fields or spin–orbit coupling. The free electrons' damping isn't calculated, but taken as 0.1 eV. The transitions between bands are smeared by 0.1 eV, and their lifetimes, which would smooth peaks and dips, are left out.", "A reflectance is a flat surface's at normal incidence, and the colour is that of its mirror reflection in daylight. They and ε are means over polarisations. The film is free-standing and has that mean ε, and the sunlight is AM1.5G. The sphere is far smaller than the wavelength, and a value for a range is a mean over photon energy. The dip is the lowest clear local minimum from 390 to 750 nm, and its place is only rough.", "The lowest plasmon is taken as the first energy at which ε₁ rises through zero with an ε₂ under 2, or under 5 if that zero is sharp. The strongest peak of energy loss can lie far higher. Over 8 eV ε₁ often grazes zero, so the plasmon can be many eV wide, and another zero could have counted. Its energy hasn't been tested against measurement."], "values": {"unscreened_plasma_energy_of_free_electrons_eV": 4.57, "least_unscreened_plasma_energy_over_polarisations_eV": 3.67, "polarisation_of_plasmon_and_onset": "along c", "lowest_plasmon_eV": 10.54, "interband_onset_eV": null, "reflectance_percent": {"450 nm": 34, "550 nm": 36, "633 nm": 34, "650 nm": 34}, "permittivity_at_633_nm": {"ε1": 3.7, "ε2": 6.2}, "dip_in_reflectance": {"wavelength_nm": 630, "reflectance_percent": 34}, "interband_ε2": {"0.5 eV": 22, "0.75 eV": 20, "1 eV": 10, "1.25 eV": 5.5, "1.5 eV": 5.0, "2 eV": 6.2, "3 eV": 8.8, "5 eV": 6.7}, "colour_CIELAB": {"L*": 66, "a*": -3, "b*": 1, "C*": 3}, "sunlight_absorbed_by_an_opaque_piece_percent": 52, "daylight_through_a_10_nm_film_percent": 50, "width_of_hyperbolic_range_eV": 0.0, "absorption_of_a_small_sphere_in_water_um2_per_um3": {"400 to 700 nm": 19, "700 to 1350 nm": 12}, "mean_interband_ε2_from_800_to_2500_nm": 12}, "structure": {"cell": {"a": 4.622, "c": 13.083}, "sites": [["Ba", "2a", 0, 0, 0], ["Pd", "4d", 0, 0.5, 0.25], ["Pt", "2b", 0, 0, 0.5], ["As", "4e", 0, 0, 0.3203]], "relaxed_in": "r²SCAN", "starting_structure": "a calculated one from the Alexandria database"}, "ground_state": {"method": "r²SCAN", "program": "dft", "energy_above_hull_meV_per_atom": 84, "magnetic_order": "none"}, "notes_on_the_results": {"notes": ["The free electrons' plasma energy is 4.57 eV (3.7 across c and 6.0 along c). The plasmon is given for light polarised along c, where the crystal conducts best. That polarisation's ε₁ first rises through zero at 2.76 eV, but with an ε₂ of 5.2 that is too damped to count as a plasmon. The lowest zero that is sharp, or has little loss, is the plasmon at 10.54 eV.", "Up to 8 eV, the mean ε₂ of the transitions between bands has a local peak of 8.9 at 3.4 eV. For light polarised along c, the ε₂ of the transitions between bands is already over 1 at 0.3 eV, the lowest energy that is looked at, so no onset is given. A clear window, in which it stays under 1 just above the plasmon, is looked for only where the plasmon lies under 5 eV.", "At 633 nm, by axis, ε is 6.9 + 5.8i across c and −2.6 + 7.0i along c. Depending on the polarisation, it reflects 28% across c and 46% along c, a contrast of 18 points.", "Between 0.5 and 5 eV, a small sphere of it in water absorbs with its most prominent peak at 1.32 eV, where its cross-section for each volume is 19 μm² per μm³ and ε is −2.0 + 5.2i for the polarisation that absorbs most. By 5 eV that cross-section has risen further, to 55. The sphere's plasmon needs ε₁ near −3.5 and a small ε₂.", "From 5.60 eV to 7.45 eV, ε₁ is negative for one polarisation and positive for another, and that is the widest of several such stretches. But to count as hyperbolic it has to be larger in size than ε₂ in both, and no such range is 0.05 eV wide. Within that stretch it comes nearest at 6.64 eV, where ε is −0.74 + 4.7i across c and 0.97 + 4.3i along c."]}, "run_times": {"this_property": ["r²SCAN single point with independent-particle optics (6 atoms, 512 k-points, 108 bands, k·p interpolation between the k-points): 75 s on 4 vCPUs (AMD EPYC)."]}}